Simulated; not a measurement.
{"formula": "CoZr2S4", "space_group": "Cm", "property": "surface energy and band edges", "of": {"face": "(1 0 0)", "terminations": ["Co, with Co at 0.09 Å and 4 S at 0.61 Å beneath it as cut", "4 S, with 4 Zr at 1.49 Å, 4 S at 3.00 Å and Co at 3.52 Å beneath it as cut"]}, "method": {"name": "r²SCAN on a slab, with HSE06 for the band edges that are marked so", "program": "dft", "known_error": "Magnets with a gap are untested, and on ten faces of other crystals ionisation energies were on average 0.8 eV too low in r²SCAN and 0.4 eV off in HSE06, and up to 1.7 and 1.1 too low."}, "notes": ["The slab was started in the crystal's magnetic order, and no other was tried at the face.", "The band edges given are the crystal's own.", "The surface stress is rough: in our test on one face of a metal, it went from 0.8 to 1.9 N/m with the mesh and the thickness.", "The moments are sizes, for each element's outermost atoms, however deep those lie. Each is within a sphere whose radius is about 0.4 of its atom's shortest bond, so a change in that bond at the face changes the value by that alone.", "The cut breaks 4.3 Co–S (2.30 to 2.33 Å) bonds per nm², for the two new faces together.", "The slab's two sides differ, so its energy and stress are their means, and any pair of numbers is in the order of the terminations.", "The slab's atoms weren't shaken in DFT, so any distortion that orders the orbitals at the face may have been missed. In our tests with a U on six faces whose ions have a choice of orbitals, shaking lowered two surface energies, by 12 and 23%.", "The slab is bare and stoichiometric. A learned potential (PET-OMat) chose its cut and starting positions, from which r²SCAN relaxed it, with its middle held. A reconstruction may have been missed.", "The remaining notes are on the crystal's structure and ground state.", "r²SCAN's large moments can open a gap in a chalcogenide or pnictide of Fe, Co or Ni that is really a metal, as FeSe is, though a real gap may also be over twice as wide.", "r²SCAN can choose the wrong magnetic order, or give one to a crystal that really has none.", "r²SCAN puts the magnetic metals Cr, Fe and Co too low in energy beside many of their compounds, so this crystal's energy above the hull may be too high."], "caution": "Some of these results are doubtful; see the notes after them.", "values": {"mean_surface_energy_J_per_m2": 0.32, "ionisation_energy_eV": [4.48, 5.65], "electron_affinity_eV": [4.32, 5.49], "ionisation_energy_hse06_eV": [4.39, 5.64], "electron_affinity_hse06_eV": [4.12, 5.37], "work_function_eV": [4.28, 5.44], "mean_tensile_surface_stress_averaged_over_directions_N_per_m": -0.2, "outer_atoms_move_out_from_slab_middle_A": [{"Co": -0.3}, {"S": 0.02}], "moment_within_spheres_of_topmost_atoms_μB": [{"Co": 1.18}, {"Co": 1.36}], "their_moment_within_spheres_in_the_crystal_μB": [{"Co": 1.55}, {"Co": 0.98}]}, "structure": {"cell": {"a": 13.263, "b": 3.669, "c": 6.32, "beta": 117.77}, "sites": [["Co", "2a", 0, 0, 0], ["Zr", "2a", 0.1778, 0, 0.4995], ["Zr", "2a", 0.6751, 0, 0.0109], ["S", "2a", 0.0517, 0, 0.7096], ["S", "2a", 0.3036, 0, 0.2956], ["S", "2a", 0.5441, 0, 0.2108], ["S", "2a", 0.8033, 0, 0.7916]], "relaxed_in": "r²SCAN", "starting_structure": "a calculated one from the Materials Project", "slab": {"atoms": 84, "thickness_A": 17.6, "surface_cell": {"a": 6.32, "b": 14.68, "gamma": 90.0}}}, "ground_state": {"method": "r²SCAN", "program": "dft", "energy_above_hull_meV_per_atom": 43, "magnetic_order": "ferromagnetic", "kind_of_order_is_decided_in_this_method": false}, "notes_on_the_results": {"notes": ["Those differ slightly, which adds to the error of any difference between the runs, and can by itself fail a check.", "The slab has no gap. That may be because its faces have states of their own or charge passes between them, but also because its d or f electrons have filled other orbitals than in the crystal, so all its values are doubtful.", "HSE06 was run on a mesh that is coarse for a slab with no gap, so its band edges are less sure.", "The remaining notes are on the crystal's structure and ground state.", "The magnetic order is undecided, since an order that lay near or below parallel spins in rougher runs has no final run on this structure.", "A distortion to a lower symmetry strains the crystal by up to 0.3% and shifts atoms by up to 0.07 Å, which is averaged out in the structure that is given."]}, "run_times": {"this_property": ["The learned potential PET-OMat, first guess at the structure, which DFT may not use (28 atoms): 11 s on 4 vCPUs (AMD EPYC).", "The learned potential PET-OMat, screening and relaxations of candidate slabs, 4 runs: from 13 s (at most 96 atoms) to 4.7 min (at most 200 atoms, 8 faces) on 16 vCPUs, summing to 9.9 min.", "r²SCAN single point, 13 runs (spin-polarised): from 41 s (28 atoms, 60 k-points) to 12 min (84 atoms, 36 k-points, cell with vacuum) on 16 vCPUs, summing to 57 min.", "r²SCAN single point (168 atoms, 20 k-points, spin-polarised, cell with vacuum): 17 min on 32 vCPUs (Intel Xeon).", "r²SCAN relaxation in a fixed cell, 5 runs (spin-polarised, cell with vacuum): from 3.0 min (56 atoms, 8 k-points, 7 steps) to 12 min (168 atoms, 4 k-points, 5 steps) on 16 vCPUs (AMD EPYC), summing to 37 min.", "HSE06 single point with band energies, 2 runs (14 atoms, 36 k-points, bands at 7 k-points, spin-polarised): 86 to 90 s each on 16 vCPUs (AMD EPYC).", "PBEsol+U single point, 4 runs (14 atoms, 12 k-points, spin-polarised): 14 to 22 s each on 4 vCPUs (AMD EPYC), summing to 75 s.", "PBEsol+U search for the lowest filling of the orbitals (14 atoms, 12 k-points, spin-polarised, light settings): 2.4 min on 4 vCPUs (AMD EPYC).", "PBEsol+U single point (14 atoms, 12 k-points, spin-polarised): 30 s on 4 vCPUs (AMD EPYC).", "r²SCAN single point with band energies (14 atoms, 36 k-points, bands at 1 k-point, spin-polarised): 38 s on 4 vCPUs (AMD EPYC).", "r²SCAN single point with band energies, 2 runs (spin-polarised): 18 s (14 atoms, 80 k-points, bands at 1 k-point) and 18 min (168 atoms, 6 k-points, bands at 14 k-points, cell with vacuum) on 16 vCPUs (AMD EPYC).", "HSE06 single point, 2 runs (spin-polarised, cell with vacuum): 13 min (56 atoms, 8 k-points) and 40 min (112 atoms, 4 k-points) on 32 vCPUs (Intel Xeon).", "Together these used 71 vCPU-hours.", "These runs were for 2 cuts of its faces together."]}}